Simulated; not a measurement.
{"conductor": "Au (fcc)", "space_group": "Fm-3m (225)", "shape": "a free-standing wire along [110]", "atoms_in_the_bare_cut's_repeat": "Au4", "nominal_diameter_nm_at_r²SCAN's_lattice": 0.55, "series": ["The wires of Au (fcc) along [110]"], "about": "The ballistic conductance counts the channels that are open along the current, with the atoms at rest. It's the most that this perfect periodic structure could pass, with ideal contacts, and isn't a resistivity: a real line conducts far less once it's longer than a mean free path, and roughness can scatter its surface's states most.", "method": "Plane-wave PAW DFT in VASP, in r²SCAN, PBEsol, RPBE and PBEsol+SOC, at 450 eV, with the datasets Au, about 11 Å of vacuum and no dipole correction. The structure is r²SCAN's, and in PBEsol and RPBE it's scaled evenly to that method's own bulk volume, without being relaxed again. PBEsol+SOC adds spin–orbit coupling to PBEsol's converged potential, without further self-consistency. The self-consistent run, which gives the work function, has a Gaussian smearing of 0.06 eV, and k-points that span 60 Å or more. In its fixed potential we took the bands and their slopes at 58 k-points in r²SCAN, on a mesh that is 10 times as fine near the Fermi level. Our own script then continued each level linearly across its cell of that mesh, found the chemical potential at 300 K, and averaged the number of open channels over the electrons' energies. The bulk's values are calculated likewise, along the same direction. The nominal diameter and cross-section are those of a cylinder that holds the conductor's atoms at the bulk's mean volume for an atom. The excess energy is at 0 K, over as much of the bulk crystal as its atoms make. 1 fΩ m² is 10⁻¹⁵ Ω m², and one quantum is 77.5 µS.", "structure_found_by": "Of the round cuts of about this diameter through the crystal, we took the one that breaks the fewest bonds for its girth, by a count of bonds and not by DFT. It keeps r²SCAN's bulk lattice along its axis, in the shortest repeat. PBEsol relaxed all its atoms, both as cut and from a shaken start with no symmetry. The shaken one ended no lower, to within 4 meV, so r²SCAN then relaxed the other. Longer repeats and other packings weren't searched, so it needn't be the lowest form, and a real wire might reconstruct or break up. r²SCAN's relaxation has 0.1 eV of smearing, and k-points that span 40 Å or more. With those it also tried a start with parallel moments and one with mixed signs. No moment of 0.1 μB stayed that lowers the cell by 3 meV, so the final runs start with no spin. r²SCAN was also searched again with its final run's settings, from parallel and mixed moments, and the lowest settled state is taken if it's over 3 meV lower, in that method alone and with no further relaxation.", "tests": "Our sums gave free electrons' exact conductance within 1% in one, two and three dimensions, but they can miscount at a node or a small gap, usually upwards, unless the mesh there is very fine. Several metals' bulk conductances are within about 1% of those that a second code, our DFT code, gave by another method, and CoSi's and CuAl2's within 3%. A finer mesh moved most tested bulks' by at most about 1%. In six wires, of Cu, Ru, Mo, NiAl, CoSi and NbAs, a cutoff of 600 eV, 5 Å more vacuum or denser k-points in the self-consistent run moved r²SCAN's conductance by at most 1.3%, its excess energy by 0.2% and its work function by 0.09 eV (2%). Two other settings matter more. ", "lab_check": "The conductance hasn't been checked against measurements. The work functions missed our check, on 24 clean faces of ten elements, in films of 1.5 nm or more, against Derry, Kern and Worth's recommended values (as arXiv:1902.07811 quotes them). On average r²SCAN's were 0.28 eV (5.9%) off, PBEsol's 0.20 eV (4.2%) and RPBE's 0.41 eV (8.7%), mostly too low, where our mark was 5%. Their changes between faces were 38 to 43% off, against a mark of 35%, though about 89% had the right sign.", "results": {"r²SCAN": {"ballistic_conductance_along": {"[110]": {"in_quanta_of_2e2_over_h": 3.0, "per_area_of_the_cross_section_per_fOhm_m2": 0.965, "the_bulk's_per_fOhm_m2": 0.902, "over_the_bulk's": 1.07, "quanta_with_the_chemical_potential_shifted_by_eV": {"-0.2": 2.96, "-0.1": 3.0, "+0.1": 3.0, "+0.2": 3.02}, "conductivity_over_the_bulk's_if_all_states_had_one_lifetime": 1.03}}, "density_of_states_at_the_chemical_potential_per_eV_and_atom_of_the_conductor": 0.277, "the_bulk's_density_of_states": 0.27, "work_function_eV": 5.26, "excess_energy_eV_per_atom": 0.896, "excess_energy_per_nominal_surface_J_m2": 1.13}, "PBEsol": {"lengths_scaled_by": 0.9891, "ballistic_conductance_along": {"[110]": {"in_quanta_of_2e2_over_h": 3.0, "per_area_of_the_cross_section_per_fOhm_m2": 0.986, "the_bulk's_per_fOhm_m2": 0.918, "over_the_bulk's": 1.07, "quanta_with_the_chemical_potential_shifted_by_eV": {"-0.2": 2.95, "-0.1": 3.0, "+0.1": 3.0, "+0.2": 3.03}, "conductivity_over_the_bulk's_if_all_states_had_one_lifetime": 1.03}}, "density_of_states_at_the_chemical_potential_per_eV_and_atom_of_the_conductor": 0.293, "the_bulk's_density_of_states": 0.284, "work_function_eV": 5.31, "excess_energy_eV_per_atom": 0.977, "excess_energy_per_nominal_surface_J_m2": 1.26}, "RPBE": {"lengths_scaled_by": 1.0173, "ballistic_conductance_along": {"[110]": {"in_quanta_of_2e2_over_h": 3.0, "per_area_of_the_cross_section_per_fOhm_m2": 0.933, "the_bulk's_per_fOhm_m2": 0.873, "over_the_bulk's": 1.07, "quanta_with_the_chemical_potential_shifted_by_eV": {"-0.2": 2.96, "-0.1": 3.0, "+0.1": 3.0, "+0.2": 3.0}, "conductivity_over_the_bulk's_if_all_states_had_one_lifetime": 1.02}}, "density_of_states_at_the_chemical_potential_per_eV_and_atom_of_the_conductor": 0.305, "the_bulk's_density_of_states": 0.295, "work_function_eV": 5.1, "excess_energy_eV_per_atom": 0.565, "excess_energy_per_nominal_surface_J_m2": 0.69}, "PBEsol+SOC": {"lengths_scaled_by": 0.9891, "ballistic_conductance_along": {"[110]": {"in_quanta_of_2e2_over_h": 3.0, "per_area_of_the_cross_section_per_fOhm_m2": 0.986, "the_bulk's_per_fOhm_m2": 0.917, "over_the_bulk's": 1.08, "quanta_with_the_chemical_potential_shifted_by_eV": {"-0.2": 2.96, "-0.1": 3.0, "+0.1": 3.0, "+0.2": 3.03}, "conductivity_over_the_bulk's_if_all_states_had_one_lifetime": 1.04}}, "density_of_states_at_the_chemical_potential_per_eV_and_atom_of_the_conductor": 0.312, "the_bulk's_density_of_states": 0.3}}, "agreement_on_the_conductance_per_area": {"[110]": {"range_across_methods_as_percent_of_their_mean": 6, "it_is": "above the bulk's in every method"}}, "inside_the_wire": {"about": "In r²SCAN. The shares of the conductance along [110] weigh each state by its projections on the atoms' spheres, which favour d orbitals.", "a_bond_joins_atoms_of_the_ideal_cut_within_A": 3.5, "percent_of_the_bulk's_bonds_lost": 46, "mean_change_in_a_bond's_length_percent": -1.4, "widest_distance_across_between_nuclei_A": 3.4, "percent_of_atoms_that_lost_a_bond": 100, "percent_of_the_conductance_on_those": 100}, "structure_in_r²SCAN": {"repeat_A": [[2.9184, 0.0, 0.0]], "currents'_directions": {"[110]": [1.0, 0.0, 0.0]}, "atoms_A": [["Au", 0.0, 4.748, 5.159], ["Au", 1.459, 5.15, 7.509], ["Au", 1.459, 2.4, 5.568], ["Au", 0.0, 2.802, 7.918]]}, "run_times": ["r²SCAN relaxation of a bulk crystal, in VASP, 2 runs (1 atoms): 11 to 29 s each on 16 vCPUs (AMD EPYC, Intel Xeon).", "r²SCAN bands of a bulk crystal, in VASP (1 atoms): 140 s on 16 vCPUs (AMD EPYC).", "PBEsol relaxation of a bulk crystal, in VASP, 2 runs (1 atoms): 5 to 12 s each on 16 vCPUs (AMD EPYC).", "PBEsol bands of a bulk crystal, in VASP (1 atoms): 50 s on 16 vCPUs (AMD EPYC).", "RPBE relaxation of a bulk crystal, in VASP, 2 runs (1 atoms): 8 to 11 s each on 16 vCPUs (AMD EPYC).", "RPBE bands of a bulk crystal, in VASP (1 atoms): 76 s on 16 vCPUs (Intel Xeon).", "PBEsol bands with spin–orbit coupling of a bulk crystal, in VASP (1 atoms): 169 s on 16 vCPUs (Intel Xeon).", "PBEsol relaxation of a wire, in VASP, 2 runs (4 atoms): 27 to 31 s each on 16 vCPUs (AMD EPYC, Intel Xeon).", "r²SCAN relaxation of a wire, in VASP (4 atoms): 101 s on 16 vCPUs (Intel Xeon).", "r²SCAN single point of a wire, in VASP, 4 runs (4 atoms): 67 to 190 s each on 16 vCPUs (AMD EPYC, Intel Xeon).", "r²SCAN bands of a wire, in VASP (4 atoms): 223 s on 16 vCPUs (AMD EPYC).", "r²SCAN single point of a bulk crystal, in VASP (1 atoms): 57 s on 16 vCPUs (Intel Xeon).", "PBEsol bands of a wire, in VASP (4 atoms): 82 s on 16 vCPUs (AMD EPYC).", "PBEsol single point of a bulk crystal, in VASP (1 atoms): 27 s on 16 vCPUs (Intel Xeon).", "RPBE bands of a wire, in VASP (4 atoms): 127 s on 16 vCPUs (AMD EPYC).", "RPBE single point of a bulk crystal, in VASP (1 atoms): 29 s on 16 vCPUs (Intel Xeon).", "PBEsol bands with spin–orbit coupling of a wire, in VASP (4 atoms): 271 s on 16 vCPUs (AMD EPYC)."]}